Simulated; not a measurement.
{"formula": "Ba3Sb4", "space_group": "Fdd2", "property": "spontaneous polarisation and its reversal", "method": {"name": "r²SCAN+rVV10, with a search for a non-polar structure from which the Berry phase could be followed, at 0 K", "program": "The DFT code, with our own scripts for that search", "known_error": "In our tests on eight crystals a second program repeated the reference's energy within about 4 meV per atom, but those references all had sound paths to their crystals, and lay less than 200 meV per atom above them."}, "notes": ["The reference was relaxed with its symmetry held, and is given with its own axes, origin and order of sites.", "The search went on to far references, which take a large shear, or a shift of over 1.2 Å for some atom or 0.56 Å as a root mean square.", "Of six far references that were found, DFT was given only the two that a learned potential, PET-OMat, chose after relaxing each itself. No value here is the potential's.", "References were sought only in the crystal's primitive cell. An antipolar order that needs a larger cell wasn't tried, and could lie far lower, even below the crystal.", "The values leave out spin–orbit coupling.", "The remaining notes are on the crystal's structure and ground state.", "Without spin–orbit coupling, a narrow gap in r²SCAN+rVV10 of a compound of Sb, Te, Hg or Tl can be too wide as well as too narrow."], "caution": "Some of these results are doubtful; see the notes after them.", "values": {"spontaneous_polarisation_μC_per_cm2": null, "switching_barrier_upper_bound_meV_per_atom": null, "polar_well_depth_upper_bound_meV_per_atom": null, "ideal_switching_field_upper_bound_MV_per_cm": null, "reference_energy_above_the_crystal_meV_per_atom": 110, "reference_structure": {"space_group": "C2/c", "cell": {"a": 6.611, "b": 15.979, "c": 10.385, "beta": 102.12}, "sites": [["Ba", "4e", 0, 0.617, 0.25], ["Ba", "8f", 0.1945, 0.1275, 0.5948], ["Sb", "4c", 0.25, 0.25, 0], ["Sb", "4e", 0, 0.2032, 0.25], ["Sb", "8f", 0.175, 0.4501, 0.0684]]}}, "structure": {"cell": {"a": 16.561, "b": 20.052, "c": 6.666}, "sites": [["Ba", "8a", 0, 0, 0], ["Ba", "16b", 0.0033, 0.1664, 0.47], ["Sb", "16b", 0.0837, 0.3311, 0.4737], ["Sb", "16b", 0.0881, 0.496, 0.0035]], "relaxed_in": "r²SCAN+rVV10", "starting_structure": "a calculated one, made by putting other elements into a structure from the Materials Project or the Crystallography Open Database and relaxing it with the learned potential PET-OMat"}, "ground_state": {"method": "r²SCAN+rVV10", "program": "dft", "energy_above_hull_meV_per_atom": 0, "magnetic_order": "none"}, "notes_on_the_results": {"notes": ["No polarisation or barrier is given. The reference is a non-polar structure halfway to the reversed crystal, but it has no gap, or one under 0.15 eV, in r²SCAN+rVV10 (whose gaps are usually too narrow). Each atom is taken straight to a nearby place of its kind in the reversed copy, so routes on which a group turns far, and most on which layers slide, aren't tried.", "With no path to it, a reference this high says little of how firmly the crystal is polar, and no depth is given for the polar well.", "A far one, in space group C2/c, lies 177 meV per atom above the crystal. It gives no polarisation, since it has no gap, or one under 0.15 eV, in r²SCAN+rVV10 (whose gaps are usually too narrow).", "A far one, in space group Fddd, lies 193 meV per atom above the crystal. It gives no polarisation, since it has no gap, or one under 0.15 eV, in r²SCAN+rVV10 (whose gaps are usually too narrow)."]}, "run_times": {"this_property": ["r²SCAN+rVV10 relaxation, 9 runs (14 atoms): from 14 s (45 k-points, 7 steps) to 35 s (192 k-points, 4 steps) on 16 vCPUs (AMD EPYC), summing to 3.3 min.", "The learned potential PET-OMat, screening of polarisation-switching paths (14 atoms, 6 paths): 20 s on 4 vCPUs (AMD EPYC).", "Together these used 54 vCPU-minutes."]}}